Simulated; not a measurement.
{"formula": "NiSc7I12", "space_group": "R-3", "property": "dielectric response", "method": {"name": "PBEsol+U (U = 6.2 eV on Ni) perturbation theory, at 0 K", "program": "dft", "known_error": "In our tests of PBEsol on magnetic insulators, nearly all with a U, the electronic permittivity was typically 17% above the measured one (17 crystals, whose mean errors ran from 5 to 40%), and the static one typically 15% off, mostly too high, and at worst by about 43% (19, many measured at room temperature)."}, "notes": ["The values leave out spin–orbit coupling.", "The remaining notes are on the crystal's structure and ground state.", "Without a U, the gap in r²SCAN+rVV10 of a compound with moments on an open d shell can be several times too narrow.", "r²SCAN+rVV10 can choose the wrong magnetic order, or give one to a crystal that really has none."], "caution": "The crystal's structure or ground state is in some doubt; see the notes after the results.", "structure": {"cell": {"a": 14.834, "c": 10.084}, "sites": [["Ni", "3a", 0, 0, 0], ["Sc", "3b", 0, 0, 0.5], ["Sc", "18f", 0.0432, 0.1525, 0.8606], ["I", "18f", 0.0225, 0.5865, 0.6621], ["I", "18f", 0.0527, 0.1822, 0.3344]], "relaxed_in": "r²SCAN+rVV10", "starting_structure": "a calculated one from the Materials Cloud three-dimensional crystals database, as copied in the data set Massive Atomic Diversity"}, "values": {"static_permittivity": null, "electronic_permittivity": null, "ionic_permittivity": null, "refractive_index": null, "principal_refractive_indices": null, "birefringence": null, "reflectance_below_the_gap": null, "electronic_polarisability_Å3_per_formula_unit": null, "static_permittivity_tensor": null, "electronic_permittivity_tensor": null, "born_charges_e": null, "infrared_active_frequencies_cm-1": null, "permittivity_that_each_adds": null, "other_optical_frequencies_cm-1": null, "highest_polar_longitudinal_frequency_cm-1": null}, "ground_state": {"method": "r²SCAN+rVV10", "program": "dft", "energy_above_hull_meV_per_atom": 0, "magnetic_order": "antiferromagnetic", "kind_of_order_is_decided_in_this_method": false}, "notes_on_the_results": {"notes": ["No permittivity is given. In r²SCAN+rVV10 the gap is under 0.3 eV, so the crystal was relaxed again in PBEsol+U, with a U of 6.2 eV on Ni. These results are for that crystal, and the structure that is given is the one from which it began. The new cell is 3.5% smaller, and its gap on the k-mesh is 0.04 eV. In PBEsol+U the crystal has no gap, so it screens a steady field completely.", "The remaining notes are on the crystal's structure and ground state.", "The magnetic order is undecided, since the lowest states are too close to rank with confidence. The spins lie 9.2 Å or more apart and hardly couple, so they would be paramagnetic at all but the lowest temperatures.", "The ground state's band edges weren't searched for again with spin–orbit coupling, so its gap with that may be too wide."]}, "run_times": {"this_property": ["r²SCAN+U+rVV10 single point, 2 runs (40 atoms, spin-polarised): 89 s (12 k-points) and 3.7 min (32 k-points) on 16 vCPUs (Intel Xeon).", "r²SCAN+U+rVV10 relaxation (40 atoms, 18 k-points, spin-polarised, 4 steps): 2.5 min on 16 vCPUs (Intel Xeon).", "PBEsol+U single point, 2 runs (40 atoms, spin-polarised): 45 s (12 k-points) and 4.1 min (90 k-points) on 16 vCPUs (Intel Xeon).", "PBEsol+U relaxation, 2 runs (40 atoms, spin-polarised): 2.5 min (32 k-points, 2 steps) and 4.3 min (18 k-points, 5 steps) on 16 vCPUs (Intel Xeon).", "PBEsol+U single point with band energies, 2 runs (40 atoms, 90 k-points, spin-polarised): 4.5 min (bands at 30 k-points) and 8.0 min (bands at 143 k-points) on 16 vCPUs (Intel Xeon).", "Together these used 8.5 vCPU-hours."]}}